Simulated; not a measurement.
{"formula": "EuCo2Ga3", "space_group": "Cmcm", "property": "optical response and colour of a metal", "method": {"name": "r²SCAN", "program": "dft", "known_error": "In our tests on 21 metals, its reflectance near 633 nm missed the measured one by 4 percentage points in the median, but by 19 to 28 in copper, TiN and AuAl₂, and in an earlier test by 38 in VN."}, "notes": ["The spectrum is that of independent particles, without local fields or spin–orbit coupling. The free electrons' damping isn't calculated, but taken as 0.1 eV. The transitions between bands are smeared by 0.1 eV, and their lifetimes, which would smooth peaks and dips, are left out.", "A reflectance is a flat surface's at normal incidence, and the colour is that of its mirror reflection in daylight. They and ε are means over polarisations. The film is free-standing and has that mean ε, and the sunlight is AM1.5G. The sphere is far smaller than the wavelength, and a value for a range is a mean over photon energy.", "These are the figures of the magnetic order that is given, and can change much with that order. The plasma energy and colour can be far off if the moments are false. r²SCAN misplaces the f levels of Eu, so the transitions from or to them are unreliable.", "The lowest plasmon is taken as the first energy at which ε₁ rises through zero with an ε₂ under 2, or under 5 if that zero is sharp. The strongest peak of energy loss can lie far higher. Over 8 eV ε₁ often grazes zero, so the plasmon can be many eV wide, and another zero could have counted. Its energy hasn't been tested against measurement.", "The remaining notes are on the crystal's structure and ground state.", "r²SCAN puts Eu's filled 4f levels too high, which narrows the gap of a compound of divalent Eu or closes it, and its volume can be 5% too small. r²SCAN puts the magnetic metals Cr, Fe and Co too low in energy beside many of their compounds, so one that has been made can seem unstable, most of all where that element is among its competing phases.", "r²SCAN can give a metal moments that are too large, or that the real one lacks, and can choose the wrong order."], "values": {"unscreened_plasma_energy_of_free_electrons_eV": 1.77, "least_unscreened_plasma_energy_over_polarisations_eV": 1.59, "polarisation_of_plasmon_and_onset": "along b", "lowest_plasmon_eV": 14.64, "interband_onset_eV": null, "reflectance_percent": {"450 nm": 47, "550 nm": 52, "633 nm": 52, "650 nm": 52}, "permittivity_at_633_nm": {"ε1": 3.8, "ε2": 20}, "interband_ε2": {"0.5 eV": 45, "0.75 eV": 37, "1 eV": 32, "1.25 eV": 24, "1.5 eV": 24, "2 eV": 20, "3 eV": 13, "5 eV": 9.3}, "colour_CIELAB": {"L*": 77, "a*": -1, "b*": 5, "C*": 5}, "sunlight_absorbed_by_an_opaque_piece_percent": 47, "daylight_through_a_10_nm_film_percent": 25, "width_of_hyperbolic_range_eV": 0.0, "absorption_of_a_small_sphere_in_water_um2_per_um3": {"400 to 700 nm": 15, "700 to 1350 nm": 4.9}, "mean_interband_ε2_from_800_to_2500_nm": 31}, "structure": {"cell": {"a": 10.044, "b": 8.05, "c": 4.954}, "sites": [["Eu", "4c", 0, 0.1606, 0.25], ["Co", "8e", 0.2913, 0, 0], ["Ga", "4c", 0, 0.5614, 0.25], ["Ga", "8g", 0.1934, 0.7739, 0.25]], "relaxed_in": "r²SCAN", "starting_structure": "a measured one from the Crystallography Open Database"}, "ground_state": {"method": "r²SCAN", "program": "dft", "energy_above_hull_meV_per_atom": 3, "magnetic_order": "antiferromagnetic"}, "notes_on_the_results": {"notes": ["The free electrons' plasma energy is 1.77 eV (1.6 along a, 2.0 along b and 1.6 along c). The plasmon is given for light polarised along b, where the crystal conducts best. That polarisation's ε₁ first rises through zero at 0.57 eV, but with an ε₂ of 52 that is too damped to count as a plasmon. The lowest zero that is sharp, or has little loss, is the plasmon at 14.64 eV.", "For light polarised along b, the ε₂ of the transitions between bands is already over 1 at 0.3 eV, the lowest energy that is looked at, so no onset is given. A clear window, in which it stays under 1 just above the plasmon, is looked for only where the plasmon lies under 5 eV.", "At 633 nm, by axis, ε is 2.7 + 22i along a, −1.8 + 18i along b and 10 + 20i along c. Depending on the polarisation, it reflects 54% along a, 54% along b and 49% along c, a contrast of 5 points.", "The absorption of a small sphere of it in water has no strong, clear peak between 0.5 and 5 eV, but rises to 56 μm² per μm³ by 5 eV. The sphere's plasmon needs ε₁ near −3.5 and a small ε₂.", "From 1.63 eV to 3.22 eV, ε₁ is negative for one polarisation and positive for another, and that is the widest of several such stretches. But to count as hyperbolic it has to be larger in size than ε₂ in both, and no such range is 0.05 eV wide. Within that stretch it comes nearest at 2.28 eV, where ε is −4.7 + 17i along a, −0.35 + 15i along b and 6.7 + 20i along c."]}, "run_times": {"this_property": ["r²SCAN single point with independent-particle optics (24 atoms, 216 k-points, 207 empty bands, spin-polarised): 3.2 h on 16 vCPUs (AMD EPYC).", "r²SCAN single point with independent-particle optics (24 atoms, 216 k-points, 207 empty bands, spin-polarised): 78 min on 32 vCPUs (AMD EPYC).", "Together these used 93 vCPU-hours."]}}